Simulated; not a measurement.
{"formula": "C8H14N4O4", "space_group": "P-1", "property": "spin–orbit splittings at the band edges", "method": {"name": "r²SCAN with spin–orbit coupling", "program": "dft", "known_error": "In our tests on 11 semiconductors with no atom heavier than tellurium, r²SCAN's split-off energies were typically 5% under the measured ones (in Carrier and Wei, arXiv:cond-mat/0403409), while its gaps are usually too narrow, and its spin splittings have had only one test against measurement (Sakano et al., arXiv:1205.3005)."}, "notes": ["The bands, and so the gap, were made self-consistent with spin–orbit coupling, with no atom moved.", "The crystal has an inversion, which with time reversal keeps every level twofold, so no band's spins are split.", "Coordinates of k are in the reciprocal axes of the conventional cell.", "The remaining notes are on the crystal's structure and ground state.", "In a crystal of molecules, the gap in r²SCAN+rVV10 was typically 35 to 45% narrower than by G₀W₀ in our tests."], "values": {"r²SCAN_gap_without_the_coupling_eV": 3.2, "r²SCAN_gap_with_the_coupling_eV": 3.2, "valence_top_at": "zone-boundary point k = (0.5, 0, 0)", "conduction_bottom_at": "zone-boundary point k = (0, 0, 0.5)", "valence_spin_splitting_meV": 0, "valence_spin_splitting_coefficient_α_eV_Å": 0, "conduction_spin_splitting_meV": 0, "conduction_spin_splitting_coefficient_α_eV_Å": 0}, "structure": {"cell": {"a": 8.217, "b": 8.372, "c": 8.082, "alpha": 103.9, "beta": 102.98, "gamma": 94.11}, "sites": [["C", "2i", 0.0114, 0.4954, 0.2761], ["C", "2i", 0.1033, 0.4017, 0.8141], ["C", "2i", 0.1562, 0.1495, 0.4081], ["C", "2i", 0.2891, 0.2722, 0.5045], ["C", "2i", 0.3262, 0.0387, 0.5923], ["C", "2i", 0.3766, 0.908, 0.6737], ["C", "2i", 0.3896, 0.1496, 0.1082], ["C", "2i", 0.3968, 0.2026, 0.6208], ["H", "2i", 0.0617, 0.5984, 0.6876], ["H", "2i", 0.0466, 0.1524, 0.3067], ["H", "2i", 0.0794, 0.4311, 0.1832], ["H", "2i", 0.1035, 0.5742, 0.3906], ["H", "2i", 0.1035, 0.8996, 0.4075], ["H", "2i", 0.1343, 0.7642, 0.1363], ["H", "2i", 0.1742, 0.1513, 0.9213], ["H", "2i", 0.1977, 0.9665, -0.0042], ["H", "2i", 0.2382, 0.6666, 0.0124], ["H", "2i", 0.3049, 0.3977, 0.4925], ["H", "2i", 0.3922, 0.3676, 0.0425], ["H", "2i", 0.3994, 0.9377, 0.1841], ["H", "2i", 0.4247, 0.6578, 0.802], ["H", "2i", 0.5124, 0.264, 0.7153], ["O", "2i", 0.0494, 0.2501, 0.7909], ["O", "2i", 0.2269, 0.7789, 0.0809], ["O", "2i", 0.245, 0.4706, 0.9132], ["O", "2i", 0.2897, 0.7723, 0.639], ["N", "2i", 0.18, 1.0103, 0.4619], ["N", "2i", 0.239, 0.0863, 0.0031], ["N", "2i", 0.4587, 0.2999, 0.1183], ["N", "2i", 0.469, 0.0509, 0.2038]], "relaxed_in": "r²SCAN+rVV10", "starting_structure": "a measured one from the Crystallography Open Database"}, "ground_state": {"method": "r²SCAN+rVV10", "program": "dft", "energy_above_hull_meV_per_atom": 114, "magnetic_order": "none"}, "notes_on_the_results": {"notes": ["Without the coupling, neither edge is a threefold level that lies clear of the other bands, so no split-off energy is given.", "The remaining notes are on the crystal's structure and ground state.", "Its volume ends 8% smaller than in the measured structure from which it began. The calculation leaves out thermal and zero-point expansion."]}, "run_times": {"this_property": ["r²SCAN single point, 2 runs (60 atoms): 4 s (18 k-points) and 13 s (96 k-points) on 16 vCPUs (AMD EPYC).", "r²SCAN single point with band energies, 3 runs (60 atoms, 18 k-points): from 11 s (bands at 15 k-points) to 42 s (bands at 45 k-points) on 16 vCPUs, summing to 75 s.", "r²SCAN+SOC single point with band energies (60 atoms, 18 k-points, with a search for the band edges over many further k-points): 36 s on 16 vCPUs (Intel Xeon).", "Together these used 34 vCPU-minutes."]}}